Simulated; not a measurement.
{"formula": "FeGa", "space_group": "R-3m", "property": "magnetic ground state among collinear orders", "method": {"name": "r²SCAN", "program": "dft", "known_error": "On metals of V to Ni other than oxides and halides in our tests, it told rightly whether a magnet has a net moment or is an antiferromagnet in 82 of 96, made strong magnets' net moments 14% too large on average, and gave moments to 13 of 22 that have no magnetic order. Its competing phases and elements may have used one too. Put on one zero, their energies agreed within 0.13 meV per atom in nine of ten, but about one magnetic run in fifty ended in another state."}, "notes": ["The moments are spins alone, and a site's is that within a sphere whose radius is about 0.4 of its atom's shortest bond.", "A label such as Fe1 counts that element's sites, in the structure's order.", "Moments that are too large can reverse the polarisation's sign, as they do in iron.", "r²SCAN puts the magnetic metals Cr, Fe and Co too low in energy beside many of their compounds, so one that has been made can seem unstable, most of all where that element is among its competing phases.", "In our tests r²SCAN made most magnetic metals' net moments too large, a few by over half. A weak moment can be several times too large, and even a large one may not be real."], "caution": "Some of these results are doubtful; see the notes after them.", "values": {"magnetic_order": "ferromagnetic", "kind_of_order_is_decided_in_this_method": true, "net_moment_μB_per_formula_unit": 2.35, "magnetisation_T": 1.03, "site_moments_μB": {"Fe1": 2.53, "Fe2": 2.68, "Fe3": 2.44, "Ga1": -0.1, "Ga2": -0.1, "Ga3": -0.07}, "spin_polarisation_at_fermi_level_percent": -64, "list_of_orders": [{"order": "parallel spins", "energy_meV_per_magnetic_atom": 0}, {"order": "spins opposed in none of the Fe1–Fe2 pairs at 2.49 Å, none of the Fe2–Fe3 pairs at 2.71 Å and 2/3 at 3.38 Å", "energy_meV_per_magnetic_atom": 9.7}, {"order": "spins opposed in none of the Fe1–Fe2 pairs at 2.49 Å, all of the Fe2–Fe3 pairs at 2.71 Å and 1/3 at 3.38 Å", "energy_meV_per_magnetic_atom": 50}, {"order": "spins opposed in all of the Fe1–Fe2 pairs at 2.49 Å, none of the Fe2–Fe3 pairs at 2.71 Å and none at 3.38 Å", "energy_meV_per_magnetic_atom": 102}]}, "structure": {"cell": {"a": 12.464, "c": 7.7}, "sites": [["Fe", "3a", 0, 0, 0], ["Fe", "18h", 0.0731, 0.9269, 0.251], ["Fe", "18h", 0.1153, 0.8847, 0.5819], ["Ga", "3b", 0, 0, 0.5], ["Ga", "18f", 0.3873, 0, 0], ["Ga", "18h", 0.1163, 0.8837, 0.9256]], "relaxed_in": "r²SCAN", "starting_structure": "a measured one from the Crystallography Open Database"}, "ground_state": {"method": "r²SCAN", "program": "dft", "energy_above_hull_meV_per_atom": 11}, "notes_on_the_results": {"notes": ["By their coarse meshes of k-points, the list's energies can be several meV off.", "The polarisation is averaged over about 0.1 eV, and is negative since it favours the minority spin.", "This is the lowest state found from 15 collinear starts. The list's distances and energies, per Fe, are from rougher runs with fewer k-points, on the structure relaxed from parallel spins. With the two compared states relaxed and with the full k-points, the best other state lies 6.7 meV per Fe higher. The list leaves out further states, from +71 up."]}}